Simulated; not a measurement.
{"formula": "ThRhGa", "space_group": "P-62m", "property": "phonon-limited electrical resistivity", "method": {"name": "Harmonic phonons and their coupling to the electrons by linear response in PBEsol, with spin–orbit coupling, and then the Boltzmann equation, whose result our own script scales to the converged plasma energy", "program": "dft", "known_error": "In our tests on 16 heavy metals it gave 0.6 to 1.3 times the measured resistivities, and typically 0.85 times."}, "notes": ["The mesh of phonons stands for a supercell 12 Å wide. The electrons' smearing of 0.4 eV, with which the phonons were calculated, can hide a weak charge-density wave. For the sums over the Fermi surface, the phonons and their coupling were interpolated onto a much denser mesh.", "The resistivity that is given without an axis is the inverse of the conductivity's mean over directions, the mean free path is a mean too, and the plasma energy a root mean square.", "In our tests on 19 superconductors, which were without spin–orbit coupling, λ in PBEsol missed the value inferred from experiment by a factor of 1.4 on average.", "It's in PBEsol since we don't run r²SCAN's linear response with spin–orbit coupling."], "caution": "Some of these results are doubtful; see the notes after them.", "values": {"resistivity_300K_microohm_cm": 45, "resistivity_by_axis_300K_microohm_cm": {"a": 58, "c": 31}, "resistivity_rise_300K_percent_per_K": 0.35, "resistivity_77K_microohm_cm": 8.5, "resistivity_of_8nm_wire_along_best_of_three_axes_300K_microohm_cm": 41, "current_weighted_mean_free_path_300K_nm": 4.3, "drude_lifetime_300K_fs": 11, "electronic_thermal_conductivity_by_wiedemann_franz_300K_W_per_m_K": 16, "plasma_energy_eV": 3.2, "plasma_energy_by_axis_eV": {"a": 2.8, "c": 3.8}, "root_mean_square_fermi_speed_1e6_m_per_s": 0.37, "states_of_both_spins_at_fermi_level_per_eV_per_atom": 0.57, "electron_phonon_coupling_lambda": 0.39, "transport_electron_phonon_coupling": 0.38, "phonon_energy_below_which_half_of_the_transport_coupling_lies_meV": 13, "phonon_energy_below_which_half_of_the_resistivity_at_77K_lies_meV": 12}, "structure": {"cell": {"a": 7.183, "c": 4.092}, "sites": [["Th", "3f", 0.4154, 0, 0], ["Rh", "1a", 0, 0, 0], ["Rh", "2d", "1/3", "2/3", 0.5], ["Ga", "3g", 0.7664, 0, 0.5]], "relaxed_in": "r²SCAN", "starting_structure": "a calculated one from the Materials Project"}, "ground_state": {"method": "r²SCAN", "program": "dft", "energy_above_hull_meV_per_atom": 0, "magnetic_order": "none"}, "notes_on_the_results": {"notes": ["The values aren't for the structure given, but for the one to which it relaxes again in PBEsol without spin–orbit coupling, where its volume is 2.8% smaller.", "In μΩ cm, the resistivity is 1207 times the transport coupling, λ_tr, over the square of the plasma energy in eV, times 0.98 for how fully 300 K excites the phonons, and times 1.00 for the rest: the current favours the states that scatter least, and the bands change within kT of the Fermi level. The rise with temperature and the value at 77 K are by Ziman's formula, which at 77 K lay 10 to 80% above the full Boltzmann equation in our tests.", "The wire is a square one along c, the best of three directions at right angles, whose walls scatter every electron diffusely. Wires in other directions may differ: in our two tests on cubic metals, they gave up to 7% more in NiAl, and about twice as much in ReO₃.", "The mean free path isn't scaled to the converged plasma energy, and its convergence with the mesh for the Fermi surface wasn't checked. With an eighth of the points on the mesh for the Fermi surface, the resistivity comes out within 1%, and the wire's differs by under 1%. The full mesh's density of states is within 3% of the converged one. The phonons' own mesh wasn't refined. At q = (0, 0, 0.5) and q = (0.5, 0, 0.5) in the reciprocal axes of the cell that is given, where a distortion would double the primitive cell, the phonons are merely interpolated, so an instability there could be missed."]}, "run_times": {"this_property": ["PBEsol single point, 2 runs (9 atoms): 9 s (96 k-points) and 20 s (588 k-points) on 4 vCPUs (AMD EPYC).", "PBEsol relaxation (9 atoms, 243 k-points, 5 steps): 19 s on 4 vCPUs (AMD EPYC).", "PBEsol+SOC DFPT electron–phonon coupling with its ground state, Boltzmann resistivity and Eliashberg equations (9 atoms, 324 k-points, 12-point q-mesh, 6,144-point fine k- and q-mesh): 31 min on 60 vCPUs (AMD EPYC).", "Together these used 31 vCPU-hours."]}}